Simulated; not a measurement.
{"material": "amorphous N₅₅Si₄₅ at 3.016 g/cm³", "nominal_atomic_percent": {"N": 55.0, "Si": 45.0}, "how_its_cells_were_made": "Learned potentials (NEPs) cooled 6 melts of about 100 atoms (starting temperature 4800 to 5700 K) at 130 to 160 K/ps, at the stated density. Of several coolings of each, the amorphous one of lowest energy was annealed by the learned potential PET-MAD. The amorphous ones were 6 from NEP89. VASP, in r²SCAN+rVV10 without spin, then relaxed each glass's atoms at 0 K. Springs hindered gas molecules from forming while it was hot. The density is an input. So fast a quench leaves far more dangling bonds than a real film has, and the composition may really crystallise or unmix.", "cell": "Number 6 of 6. One cell's values scatter about the glass's.", "atoms_in_the_cell": {"N": 56, "Si": 46}, "structure": {"method": "A learned potential's quench, last relaxed in r²SCAN+rVV10 by our DFT code.", "cubic_cell_side_angstrom": 10.456, "positions_angstrom": {"N": [[3.27, 10.23, 7.78], [4.73, 0.56, 10.23], [5.43, 4.97, 1.78], [8.19, 1.66, 6.52], [3.52, 3.36, 5.87], [8.9, 8.07, 9.95], [1.87, 1.22, 9.58], [5.1, 6.94, 7.88], [8.12, 3.32, 8.85], [10.19, 10.3, 0.71], [5.92, 9.21, 8.73], [0.89, 9.81, 3.18], [9.04, 4.33, 6.39], [0.77, 3.77, 9.74], [4.08, 5.97, 5.68], [9.29, 5.38, 0.21], [10.24, 10.14, 6.02], [7.31, 6.79, 2.45], [0.26, 3.48, 4.39], [5.48, 4.78, 9.22], [3.35, 8.15, 9.68], [1.45, 1.62, 2.57], [2.5, 7.81, 1.97], [2.4, 7.7, 7.0], [3.97, 3.1, 0.47], [5.8, 7.24, 0.24], [10.1, 7.46, 2.06], [6.35, 1.97, 1.89], [6.86, 6.04, 5.99], [7.93, 8.64, 7.16], [9.95, 1.22, 8.77], [0.58, 2.48, 7.0], [9.75, 7.18, 6.62], [4.15, 1.1, 2.59], [2.61, 0.1, 4.99], [3.03, 5.47, 0.47], [7.52, 9.29, 1.77], [7.75, 6.03, 8.44], [1.1, 7.92, 4.67], [0.81, 9.15, 8.77], [4.86, 8.88, 6.03], [5.07, 1.19, 6.05], [3.06, 3.93, 3.09], [1.05, 6.65, 10.11], [1.31, 5.25, 6.2], [2.87, 4.73, 8.34], [8.03, 3.92, 2.94], [0.35, 4.28, 2.13], [6.17, 3.75, 6.88], [9.21, 5.97, 4.21], [6.69, 0.51, 4.2], [7.72, 0.44, 10.02], [8.58, 8.75, 4.24], [8.94, 1.01, 2.84], [9.05, 2.63, 0.7], [4.07, 2.4, 8.35]], "Si": [[1.03, 8.08, 2.9], [6.31, 8.0, 1.7], [8.76, 7.31, 3.2], [0.58, 0.03, 9.65], [10.13, 3.97, 0.62], [4.78, 2.66, 6.85], [6.33, 9.23, 7.05], [9.62, 4.45, 3.44], [8.57, 1.88, 9.68], [5.03, 7.91, 9.31], [6.7, 5.21, 2.93], [1.42, 3.28, 3.07], [6.05, 5.49, 0.23], [6.18, 0.41, 9.16], [8.57, 5.86, 5.83], [3.87, 8.77, 2.55], [0.9, 2.38, 8.74], [2.56, 7.14, 0.38], [5.63, 5.35, 4.95], [0.07, 0.6, 2.24], [4.8, 1.68, 1.06], [3.49, 0.95, 9.03], [8.56, 7.53, 8.31], [7.96, 4.88, 9.73], [4.1, 7.42, 6.57], [4.32, 3.53, 4.31], [8.56, 9.61, 0.37], [5.56, 1.64, 3.47], [7.83, 3.27, 7.13], [4.12, 3.8, 9.31], [6.19, 5.58, 7.69], [2.68, 0.39, 3.18], [6.75, 0.68, 5.97], [9.83, 1.16, 6.92], [2.96, 4.84, 6.56], [7.9, 10.13, 3.3], [0.24, 3.88, 6.04], [2.35, 8.81, 8.35], [1.82, 5.13, 9.64], [3.89, 10.35, 6.17], [1.11, 9.69, 4.94], [1.06, 6.95, 6.14], [9.11, 8.76, 5.92], [3.8, 4.4, 1.58], [8.02, 2.37, 2.09], [9.97, 6.93, 0.36]]}}, "density": {"method": "It's an input.", "g_per_cm3": 3.02}, "pressure": {"method": "The static pressure at that density, in r²SCAN+rVV10 by our DFT code.", "known_error": "It was within 1.5 GPa of VASP's in 19 films. It depends on the quench, and isn't a prediction of a deposited film's stress.", "gpa": -2.4}, "thermal_conductivity": {"method": "Calculated by the harmonic theory of Allen and Feldman, in r²SCAN+rVV10 without spin, by our plane-wave PAW DFT code. That relaxed the cell's atoms again at its volume, to 0.003 eV/Å, and found its force constants by perturbation theory, at 500 eV and the k-point (¼, ¼, ¼). They were interpolated to 4×4×4 wavevectors. The long-ranged forces of the Born charges are left out in this cell, where the filled and empty levels at that k-point, which may be a defect's, lie within 0.5 eV, and the levels there are smeared by 0.05 eV. A mode's diffusivity sums its couplings to the others by the heat flux, and we gave that sum's delta function a Gaussian's standard deviation of 1.8 meV, which is four spacings of the lower half of the modes. The modes have Bose–Einstein statistics, and the structure is frozen at every temperature. Anharmonicity, the long free paths of sound waves, any electrons' heat and a film's interfaces are left out.", "known_error": "It failed its check, and can read far too low. For 17 films of silicon nitride, silicon and carbon at room temperature, it gave a median 0.7 of the measured value, and 0.4 to 1.0 for eight in ten. It told them apart no better than one constant does. Hydrogenated silicon came out at a third of the measured value, and a bulk diamond-like carbon at under a tenth. Three carbon films read 0.8 to 1.5 at room temperature, and 0.4 to 0.9 at 100 K.", "cautions": ["Some of these results are doubtful; see the notes after them."], "at_300_k_w_per_m_k": 1.42, "along_x_y_and_z_at_300_k_w_per_m_k": [1.42, 1.44, 1.4], "by_temperature_w_per_m_k": {"100 K": 0.505, "150 K": 0.838, "200 K": 1.09, "250 K": 1.28, "300 K": 1.42, "400 K": 1.6, "500 K": 1.71, "600 K": 1.77}, "notes_on_the_results": {"cautions": ["In this cell, halving or doubling the Gaussian changes the value at 100 K by 17%."]}}, "run_times": ["r²SCAN+rVV10 relaxation, perturbation theory and Allen–Feldman sums in our DFT code (102 atoms): 527 s on 16 vCPUs (AMD EPYC)."]}